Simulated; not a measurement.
{"formula": "NiV2O6", "space_group": "P-1", "property": "vacancy", "of": {"defect": "Ni vacancy", "site": ["Ni", "2i", 0.0081, 0.0132, 0.6671], "charge": 0}, "method": {"name": "r²SCAN+U (U = 2.4 eV on Ni and 1 eV on V) supercell, relaxed in a fixed cell", "program": "dft"}, "notes": ["It is in a ferromagnetic supercell of 108 atoms that repeats every 10.1 Å.", "With a U, the energy of elemental Ni has a shift that is fitted to measured formation enthalpies.", "In the compound the chemical potential of Ni is at most its element's, and wherever it is lower, the vacancy costs less by as much.", "Only the neutral defect was calculated, though in a crystal with a gap a charged one may cost less.", "An element's sites are numbered in the order in which the structure lists them.", "The remaining notes are on the crystal's structure and ground state.", "In our tests on oxides of divalent Mn or Ni, the gap in r²SCAN with a U was mostly too narrow, by up to 1.8 eV.", "r²SCAN+U can choose the wrong magnetic order, or give one to a crystal that really has none."], "caution": "Some of these results are doubtful; see the notes after them.", "structure": {"cell": {"a": 4.793, "b": 7.143, "c": 8.793, "alpha": 102.14, "beta": 90.19, "gamma": 94.39}, "sites": [["Ni", "1a", 0, 0, 0], ["Ni", "2i", 0.0081, 0.0132, 0.6671], ["V", "2i", 0.1176, 0.5829, 0.7632], ["V", "2i", 0.4529, 0.7152, 0.107], ["V", "2i", 0.4546, 0.7146, 0.4688], ["O", "2i", 0.111, 0.8236, 0.8013], ["O", "2i", 0.1701, 0.8476, 0.1402], ["O", "2i", 0.1692, 0.8458, 0.4807], ["O", "2i", 0.2077, 0.5251, 0.2541], ["O", "2i", 0.2949, 0.5238, 0.5852], ["O", "2i", 0.2948, 0.526, 0.9225], ["O", "2i", 0.3442, 0.1662, 0.3913], ["O", "2i", 0.3457, 0.1649, 0.9913], ["O", "2i", 0.3654, 0.2114, 0.7001]], "relaxed_in": "r²SCAN+U (U = 2.4 eV on Ni and 1 eV on V)", "starting_structure": "a measured one from the Crystallography Open Database"}, "values": {"formation_energy_with_its_atom_put_in_its_element_eV": 5.32, "element_as": "Ni's fitted energy", "change_of_net_moment_muB": -2.0}, "ground_state": {"method": "r²SCAN+U", "program": "dft", "energy_above_hull_meV_per_atom": 0, "magnetic_order": "ferromagnetic", "kind_of_order_is_decided_in_this_method": false}, "notes_on_the_results": {"notes": ["Of the sites that DFT relaxed, the cheapest is Ni2.", "Relaxing moves the nearest atoms: 6 O by between 0.22 Å inwards and 0.17 Å outwards. That counts only the distance from the site, and the whole move is up to 0.73 Å. The distances that shorten by 0.4 Å or more, to under 3.6 Å, are 1 O–O from 2.65 to 1.38 Å, 2 O–V from 3.48 to 2.89 Å, 1 Ni–O from 3.25 to 2.71 Å and 1 O–O from 3.74 to 3.15 Å.", "The crystal's gap in r²SCAN+U is 2.22 eV, and the vacancy leaves 4.0 empty states in it, about 1.7 eV above the valence band. Further empty levels lie down to about 0.1 eV under the conduction band.", "If Ni's charge in the crystal is +2, as was assumed, its vacancy leaves two holes. A U can hold them on single atoms, so relaxations were started with them on chosen atoms, and with none chosen. In the lowest, no single atom with a U takes up much of them. Every start ended in that state. No start put a lone hole on a single anion. Other placements may be lower.", "A learned potential (PET-OMat) gave DFT its first guesses. It also pushed the atoms around this vacancy to look for other minima, and the lowest that it reached in that way led DFT to the form that counts. Such a search can miss a still lower one. Two further starting structures for DFT, on one of the sites, had a new bond between two of the vacancy's anions. Those gave no clearly lower form. Also relaxed: Ni2 from its first guess, 0.09 eV higher (its largest move is O's 0.20 Å); Ni1, 0.14 eV higher (its largest move is O's 0.12 Å); Ni2 from a starting structure with bonded anions, 0.21 eV higher (its largest move is O's 0.94 Å and its shortest new contact is O–O at 1.39 Å).", "The remaining notes are on the crystal's structure and ground state.", "The magnetic order is undecided, since the lowest states are too close to rank with confidence.", "The gap depends on the order: in r²SCAN+U and on the same k-points, another state, with opposed spins and no net moment, has a gap that is 0.09 eV wider."]}, "run_times": {"this_property": ["The learned potential PET-OMat, relaxations of a supercell with a vacancy (107 atoms, 2 defect positions): 3.6 min on 16 vCPUs (AMD EPYC).", "r²SCAN+U relaxation in a fixed cell, 16 runs (8 k-points, spin-polarised): from 3.3 min (107 atoms, 9 steps) to 8.5 min (107 atoms, 12 steps) on 16 vCPUs (AMD EPYC), summing to 79 min.", "r²SCAN+U single point, 2 runs (27 atoms, spin-polarised): 38 s (32 k-points) and 2.5 min (72 k-points) on 4 vCPUs (Intel Xeon 6975P-C).", "r²SCAN+U single point, 3 runs (107 atoms, 18 k-points, spin-polarised): 2.0 to 3.5 min each on 16 vCPUs (AMD EPYC), summing to 8.7 min.", "Together these used 25 vCPU-hours.", "Its runs, timed or not, include those on the perfect crystal, but not any shared ones behind its element's energy."]}}